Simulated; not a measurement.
{"formula": "Ba2Sr5Zn", "space_group": "Pbam", "property": "relaxed structure and formation energy", "method": {"name": "r²SCAN", "program": "dft", "known_error": "On alloys and other crystals with few anions or none in our tests, it missed measured formation enthalpies by 0.05 eV per atom and volumes by 1.5% on average. Its competing phases and elements may have used any of our builds. Put on one zero, their energies agreed within 0.13 meV per atom in nine of ten, but about one magnetic run in fifty ended in another state."}, "notes": ["A learned potential took the relaxation's first steps, and DFT finished it. No distortion of lower symmetry was looked for, except any that an order of spins or orbitals brings, so the crystal may be unstable against one.", "The hull is built from a list of measured and predicted phases of these elements, in the same method. Most of those were relaxed by a learned potential and then loosely by DFT, which in a few left the potential's cell as it was.", "The states at the Fermi level are averaged over about 0.1 eV.", "A label such as Sr1 counts that element's sites, in the structure's order.", "The formation energy is relative to bcc Ba, fcc Sr (ferromagnetic in r²SCAN, unlike the real metal; the moments lower that metal by about 8 meV per Sr atom) and hcp Zn.", "Our list of phases has no other structure of this formula, so none was compared.", "r²SCAN can give a metal moments that are too large, or that the real one lacks, and can choose the wrong order."], "values": {"formation_energy_eV_per_atom": -0.034, "energy_above_hull_meV_per_atom": 25, "cohesive_energy_eV_per_atom": 1.85, "band_gap_eV": 0.0, "states_at_fermi_level_per_eV_per_atom": 0.73, "unenhanced_sommerfeld_coefficient_mJ_per_K2_per_mol_of_atoms": 1.71, "density_g_per_cm3": 3.13, "volume_Å3_per_atom": 51.63, "magnetic_order": "ferromagnetic", "kind_of_order_is_decided_in_this_method": true, "net_moment_μB_per_formula_unit": 0.8, "dimensions_of_bonding": 3, "is_polar": false, "nearest_neighbours_Å": {"Sr–Zn": 3.48, "Ba–Zn": 3.53, "Sr–Sr": 4.13}, "neighbours": {"Ba": "2 Zn at 3.53 Å (73° apart), 8 Sr at 3.91 to 4.43 Å and 2 Ba at 4.21 Å [distorted anticuboctahedron]", "Sr1": "8 Sr (2 at 4.13, 2 at 4.21 and 4 at 4.39 Å) and 4 Ba at 4.34 Å [cuboctahedron]", "Sr2": "2 Zn at 3.48 Å (74° apart), 2 Ba at 3.91 and 4.01 Å and 8 Sr at 4.21 to 4.42 Å [distorted anticuboctahedron]", "Sr3": "7 Sr at 4.13 to 4.42 Å and 4 Ba (2 at 4.35 and 2 at 4.43 Å)", "Zn": "4 Sr at 3.48 Å and 4 Ba at 3.53 Å"}, "lowest_mixture_of_other_formulas": [{"formula": "BaSr17", "space_group": "C2/m", "share_of_atoms": 0.643, "formation_energy_eV_per_atom": -0.006, "structure_is_by_analogy": true}, {"formula": "Ba2Zn", "space_group": "I4/mmm", "share_of_atoms": 0.321, "formation_energy_eV_per_atom": -0.149, "structure_is_from": "the Materials Project"}, {"formula": "SrZn", "space_group": "Pnma", "share_of_atoms": 0.036, "formation_energy_eV_per_atom": -0.201, "structure_is_from": "the Materials Project"}], "energy_above_that_mixture_meV_per_atom": 25}, "structure": {"cell": {"a": 10.414, "b": 18.832, "c": 4.213}, "sites": [["Ba", "4g", 0.1907, 0.3932, 0], ["Sr", "2b", 0, 0, 0.5], ["Sr", "4g", 0.1843, 0.606, 0], ["Sr", "4h", 0.0043, 0.2194, 0.5], ["Zn", "2d", 0, 0.5, 0.5]], "relaxed_in": "r²SCAN", "before_relaxation": {"source": "a calculated one from the Alexandria database", "space_group": "Pbam", "cell": {"a": 10.28, "b": 18.615, "c": 4.215}, "sites": [["Ba", "4g", 0.1947, 0.3917, 0], ["Sr", "2b", 0, 0, 0.5], ["Sr", "4g", 0.1895, 0.6072, 0], ["Sr", "4h", 0.0044, 0.2231, 0.5], ["Zn", "2d", 0, 0.5, 0.5]]}}, "run_times": {"relaxation_and_ground_state": ["The learned potential PET-MAD, first guess at the structure, which DFT may not use (16 atoms): 12 s on 4 vCPUs (Intel Xeon).", "r²SCAN single point, 2 runs (16 atoms): 22 s (42 k-points, light settings) and 2.8 min (12 k-points, spin-polarised) on 4 vCPUs (AMD EPYC).", "r²SCAN single point, 7 runs (spin-polarised, light settings): from 30 s (16 atoms, 42 k-points) to 2.8 min (32 atoms, 24 k-points) on 16 vCPUs (AMD EPYC), summing to 7.7 min.", "r²SCAN relaxation, 4 runs (16 atoms): from 21 s (108 k-points, 3 steps) to 1.7 min (108 k-points, spin-polarised, 2 steps) on 16 vCPUs (AMD EPYC), summing to 4.0 min.", "r²SCAN single point with band energies (16 atoms, 108 k-points, bands at 90 k-points, spin-polarised): 98 s on 16 vCPUs (AMD EPYC).", "Together these used 3.8 vCPU-hours."]}}